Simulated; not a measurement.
{"formula": "Ni2CoSe2", "space_group": "Ibam", "property": "altermagnetism and spin splitting", "method": {"name": "r²SCAN", "program": "dft", "known_error": "Its classing of a given order agreed with a second analysis for all 137 antiferromagnets in our tests, so it is as sure as the calculated order and structure."}, "notes": ["In the calculated order, spins are parallel out to 2.44 Å, and opposed in all of the Co–Ni pairs at 2.67 Å and in none of the Ni–Ni pairs at 2.88 Å. The real crystal's pattern can be another."], "caution": "The crystal's structure or ground state is in some doubt; see the notes after the results.", "values": {"is_altermagnet": false, "largest_spin_moment_within_a_sphere_μB": 0.62}, "structure": {"cell": {"a": 5.741, "b": 9.827, "c": 4.882}, "sites": [["Ni", "8j", 0.1331, 0.3892, 0], ["Co", "4a", 0, 0, 0.25], ["Se", "8j", 0.2367, 0.1428, 0]], "relaxed_in": "r²SCAN", "starting_structure": "a calculated one from the Alexandria database"}, "ground_state": {"method": "r²SCAN", "program": "dft", "energy_above_hull_meV_per_atom": 128, "magnetic_order": "antiferromagnetic"}, "notes_on_the_results": {"notes": ["It isn't an altermagnet, since a translation takes one spin's atoms to the other's, which makes the two spins' bands the same at every k-point. None of the orders that were searched is one.", "The remaining notes are on the crystal's structure and ground state.", "DFT often gives a metal weak moments that the real one lacks, so this one's may not be real."]}}